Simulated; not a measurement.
{"formula": "NiGaSi", "space_group": "F-43m", "property": "relaxed structure and formation energy", "method": {"name": "r²SCAN", "program": "dft", "known_error": "On alloys and other crystals with few anions or none in our tests, it missed measured formation enthalpies by 0.05 eV per atom and volumes by 1.5% on average. Its competing phases and elements may have used any of our builds. Put on one zero, their energies agreed within 0.13 meV per atom in nine of ten, but about one magnetic run in fifty ended in another state."}, "notes": ["A learned potential took the relaxation's first steps, and DFT finished it. No distortion of lower symmetry was looked for, except any that an order of spins or orbitals brings, so the crystal may be unstable against one.", "The hull is built from a list of measured and predicted phases of these elements, in the same method. Most of those were relaxed by a learned potential and then loosely by DFT, which in a few left the potential's cell as it was.", "In our tests the cohesive energies of 22 transition metals missed by 0.4 eV per atom on average, and a compound carries its elements' errors in proportion.", "The states at the Fermi level are averaged over about 0.1 eV.", "The formation energy is relative to ferromagnetic fcc Ni, α-Ga and diamond Si."], "values": {"formation_energy_eV_per_atom": -0.353, "energy_above_hull_meV_per_atom": 23, "cohesive_energy_eV_per_atom": 4.41, "band_gap_eV": 0.0, "states_at_fermi_level_per_eV_per_atom": 0.3, "unenhanced_sommerfeld_coefficient_mJ_per_K2_per_mol_of_atoms": 0.71, "density_g_per_cm3": 6.26, "volume_Å3_per_atom": 13.84, "magnetic_order": "none", "dimensions_of_bonding": 3, "is_polar": false, "nearest_neighbours_Å": {"Ni–Ga": 2.38, "Ni–Si": 2.38}, "neighbours": {"Ni": "4 Ga at 2.38 Å and 4 Si at 2.38 Å", "Ga": "4 Ni at 2.38 Å and 6 Si at 2.75 Å", "Si": "4 Ni at 2.38 Å and 6 Ga at 2.75 Å"}, "shortest_distances_of_other_pairs_Å": {"Ni–Ni": 3.89, "Ga–Ga": 3.89, "Si–Si": 3.89}, "lowest_mixture_of_other_formulas": [{"formula": "Ni2GaSi3", "space_group": "P-4m2", "share_of_atoms": 0.651, "formation_energy_eV_per_atom": -0.38, "structure_is_from": "our own calculations"}, {"formula": "Ni3Ga7", "space_group": "R-3m", "share_of_atoms": 0.233, "formation_energy_eV_per_atom": -0.337, "structure_is_from": "our own calculations"}, {"formula": "Ni6Ga8Si", "space_group": "R-3", "share_of_atoms": 0.116, "formation_energy_eV_per_atom": -0.429, "structure_is_by_analogy": true}], "energy_above_that_mixture_meV_per_atom": 23}, "structure": {"cell": {"a": 5.497}, "sites": [["Ni", "4a", 0, 0, 0], ["Ga", "4c", 0.25, 0.25, 0.25], ["Si", "4d", 0.75, 0.75, 0.75]], "relaxed_in": "r²SCAN", "before_relaxation": {"source": "a calculated one from the Alexandria database", "space_group": "F-43m", "cell": {"a": 5.556}, "sites": [["Ni", "4a", 0, 0, 0], ["Ga", "4c", 0.25, 0.25, 0.25], ["Si", "4d", 0.75, 0.75, 0.75]]}}, "notes_on_the_results": {"notes": ["Another structure of this formula, one built by analogy with a form of PtGaSi, in space group P4/nmm, lies 23 meV per atom below the crystal. That structure has a formation energy of −0.376 eV per atom and 13.8 Å³ per atom, and is listed with 6 atoms in its primitive cell. On its own mesh of k-points, that structure's gap is zero in r²SCAN.", "The relaxed crystal is itself among the listed phases, one from Alexandria.", "No lower state came from starting with parallel spins."]}, "run_times": {"relaxation_and_ground_state": ["The learned potential PET-OMat, first guess at the structure, which DFT may not use (3 atoms): 9 s on 4 vCPUs (Intel Xeon).", "r²SCAN single point, 4 runs (3 atoms): from 3 s (9×9×9 k-mesh, light settings) to 11 s (9×9×9 k-mesh, spin-polarised, light settings) on 4 vCPUs, summing to 25 s.", "r²SCAN relaxation, 2 runs (3 atoms, 5 steps): 8 s (17×17×17 k-mesh) and 9 s (1,024 k-points) on 4 vCPUs (Intel Xeon).", "r²SCAN single point with band energies (3 atoms, 1,024 k-points, bands at 177 k-points): 10 s on 4 vCPUs (Intel Xeon Platinum 8488C).", "Together these used 4.1 vCPU-minutes."]}}